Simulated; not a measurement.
{"material": "amorphous As₁₉Sb₁₂Si₉Se₄₁.₄Te₁₈.₆", "family": "chalcogenide glasses", "design": {"Ge": 0, "As": 19, "Sb": 12, "Si": 9, "Ga": 0, "chalcogens": {"Se": 69, "Te": 31}}, "nominal_atomic_percent": {"As": 19, "Sb": 12, "Si": 9, "Se": 41.4, "Te": 18.6}, "method": "One small cell of this glass, which a learned potential quenched from the melt. r²SCAN-D3 in the DFT code relaxed the atoms without spin, in a cell whose volume the potential had set, and HSE06 was run on the result. A gap lies between a cell's highest filled and lowest empty levels at Γ. The gap without tail states leaves about four orbitals per hundred atoms out of each band. The formation energy is from the elements' crystals, with no correction. The quench is many orders of magnitude faster than any real melt's, and the glass has no hydrogen or pores, so a deposited film may be denser or lighter. This composition may crystallise or unmix when it is really melted. In tests r²SCAN-D3 lowered the potential's resting cells by 20 to 75 meV/atom, so the potential's structures are approximate. No glass with Sb and without Ge was compared with measurements. In such selenides this potential has given Sb four Se at 2.72 Å, where measured Ge–Ga–Sb–Se glasses have three at 2.58 Å, so this network may be its artefact.", "check_against_measurements": "None of these values has been checked against measurements.", "atoms_in_the_cell": {"As": 16, "Sb": 10, "Se": 34, "Si": 7, "Te": 15}, "shows_crystalline_order": false, "formation_energy_ev_per_atom": -0.12, "r2scan_gap_ev": 0.908, "r2scan_gap_without_tail_states_ev": 1.599, "hse06_gap_ev": 1.346, "hse06_gap_without_tail_states_ev": 2.034, "relaxation": {"converged": true, "steps": 19, "energy_change_ev": -1.913, "largest_force_left_ev_per_angstrom": 0.049}, "structure_from_the_learned_potential": {"cubic_cell_side_angstrom": 13.834, "positions_angstrom": {"As": [[12.309, 0.544, 3.497], [6.581, 12.952, 6.696], [12.175, 13.256, 6.962], [9.58, 10.76, 11.414], [4.772, 3.845, 3.031], [10.882, 12.501, 2.578], [10.955, 7.128, 12.494], [10.023, 1.15, 9.598], [6.748, 4.488, 6.353], [11.332, 8.192, 0.946], [4.326, 8.781, 1.412], [3.392, 6.538, 0.863], [8.818, 6.551, 8.308], [6.908, 3.902, 1.776], [5.139, 5.545, 4.842], [6.348, 6.038, 8.298]], "Sb": [[0.643, 6.728, 1.254], [4.119, 0.296, 2.195], [1.581, 11.436, 10.079], [3.839, 1.99, 11.088], [10.622, 3.717, 7.024], [9.678, 0.257, 13.252], [7.557, 5.532, 12.152], [12.065, 7.146, 4.44], [11.902, 9.575, 7.341], [0.592, 6.064, 7.247]], "Se": [[3.845, 8.705, 3.781], [11.164, 1.682, 11.663], [6.035, 0.407, 0.428], [0.831, 3.75, 8.436], [3.872, 10.481, 10.989], [3.112, 4.694, 5.964], [0.845, 4.233, 1.985], [4.021, 4.308, 9.872], [0.658, 9.717, 6.865], [9.042, 3.321, 9.085], [11.212, 6.13, 2.199], [3.728, 3.19, 13.429], [7.597, 9.854, 5.03], [8.806, 8.957, 8.571], [9.893, 5.094, 13.156], [9.004, 12.763, 6.978], [9.48, 2.127, 5.296], [11.18, 10.91, 4.429], [12.022, 1.54, 8.218], [5.189, 11.872, 2.857], [2.415, 10.033, 0.609], [0.742, 13.653, 6.786], [1.185, 13.078, 12.078], [3.587, 11.482, 6.233], [6.488, 5.973, 0.689], [3.476, 7.005, 12.324], [0.575, 7.874, 3.637], [13.079, 4.905, 5.325], [3.584, 1.314, 7.621], [7.173, 2.915, 11.965], [1.338, 11.656, 3.577], [5.392, 7.963, 7.191], [8.602, 12.979, 3.244], [6.175, 11.308, 8.405]], "Si": [[5.901, 2.627, 13.833], [7.046, 9.544, 7.242], [3.481, 10.954, 4.026], [3.059, 3.539, 7.97], [1.337, 11.663, 5.872], [9.076, 11.611, 5.014], [2.633, 9.134, 12.342]], "Te": [[8.792, 6.071, 5.695], [5.494, 1.665, 4.219], [13.629, 0.539, 1.218], [10.748, 2.625, 3.154], [7.93, 9.094, 12.777], [12.019, 11.772, 9.159], [1.079, 1.461, 10.781], [8.899, 9.082, 1.477], [13.302, 5.966, 12.213], [13.185, 3.137, 0.239], [0.367, 9.141, 11.264], [11.301, 11.76, 13.121], [6.102, 1.285, 8.174], [12.167, 7.082, 8.768], [7.989, 12.864, 11.353]]}}, "structure_relaxed_by_dft": {"cubic_cell_side_angstrom": 13.834, "positions_angstrom": {"As": [[12.165, 0.735, 3.401], [6.52, 13.192, 6.861], [12.16, 13.409, 6.792], [9.443, 10.984, 11.297], [4.488, 3.859, 3.196], [10.632, 12.732, 2.621], [11.008, 7.574, 12.493], [10.041, 0.622, 9.791], [6.784, 4.548, 6.499], [11.404, 8.275, 1.065], [4.328, 8.592, 1.205], [3.388, 6.329, 1.039], [8.635, 6.662, 8.195], [6.77, 3.841, 2.22], [4.937, 5.379, 5.091], [6.168, 6.219, 8.323]], "Sb": [[0.749, 6.779, 1.331], [4.038, 0.218, 1.731], [2.525, 11.268, 9.993], [3.915, 1.749, 11.344], [10.776, 3.492, 7.218], [10.624, 0.192, 13.537], [7.229, 5.986, 12.634], [12.121, 6.922, 4.397], [11.892, 9.618, 7.121], [0.474, 6.009, 7.196]], "Se": [[3.988, 8.641, 3.584], [11.437, 1.599, 11.507], [6.3, 0.503, 0.448], [0.859, 4.076, 8.93], [4.41, 9.773, 11.011], [2.988, 4.489, 6.245], [0.672, 4.211, 1.717], [4.339, 4.029, 10.003], [0.629, 9.609, 6.612], [8.792, 2.531, 8.965], [11.078, 6.148, 2.134], [3.732, 3.03, 13.69], [7.295, 10.15, 5.142], [8.597, 9.016, 8.585], [9.79, 5.53, 12.541], [8.93, 12.886, 7.112], [9.477, 2.195, 5.359], [10.962, 11.073, 4.438], [12.475, 1.639, 8.009], [5.147, 11.805, 2.468], [2.315, 9.689, 0.345], [0.699, 13.511, 6.32], [2.283, 12.701, 12.183], [3.553, 11.373, 5.928], [6.904, 6.113, 1.395], [3.335, 6.507, 12.465], [0.721, 7.56, 3.806], [12.934, 4.589, 5.385], [3.39, 1.147, 8.078], [7.275, 3.348, 12.319], [1.357, 11.457, 3.213], [5.173, 8.115, 7.203], [8.397, 13.227, 3.382], [6.005, 11.514, 8.531]], "Si": [[5.968, 2.749, 0.234], [6.798, 9.709, 7.347], [3.525, 10.865, 3.7], [2.995, 3.398, 8.294], [1.302, 11.493, 5.519], [8.878, 11.815, 5.103], [2.742, 8.713, 12.155]], "Te": [[8.644, 6.239, 5.6], [4.763, 1.462, 4.171], [13.204, 0.669, 1.0], [10.523, 2.744, 3.129], [7.784, 9.596, 12.935], [12.174, 11.799, 8.93], [1.187, 1.043, 11.428], [9.084, 9.55, 1.461], [13.173, 6.107, 11.997], [12.98, 3.789, 13.505], [0.763, 9.166, 10.696], [11.547, 11.492, 12.773], [6.09, 1.537, 8.355], [11.981, 7.172, 8.566], [8.214, 13.327, 11.424]]}}, "run_times": ["a learned potential's quench at 0.5 K/ps in LAMMPS, 4 melts to a run, 4 runs (399 to 401 atoms): 4,004 to 7,895 s each on 4 vCPUs (AMD EPYC, Intel Xeon).", "a learned potential's quench of 6 small cells in LAMMPS (79 atoms): 246 s on 4 vCPUs (AMD EPYC).", "r²SCAN-D3 relaxation, 6 runs (78 to 82 atoms): 124 to 296 s each on 16 vCPUs (AMD EPYC).", "r²SCAN-D3 single point, 6 runs (78 to 82 atoms): 8 to 16 s each on 16 vCPUs (AMD EPYC).", "HSE06 single point, 6 runs (78 to 82 atoms): 30 to 124 s each on 16 vCPUs (AMD EPYC, Intel Xeon)."]}